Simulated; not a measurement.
{"formula": "ZnTiO3", "space_group": "R-3", "property": "lattice thermal conductivity", "of": {"temperature_K": 300}, "method": {"name": "the phonons' Boltzmann equation with three-phonon, four-phonon and isotope scattering, and wave-like tunnelling between branches, on forces from r²SCAN", "program": "The DFT code, phono3py 4.13 and FourPhonon 1.3, with our own scripts for the force constants", "known_error": "In our test of r²SCAN near 300 K on 44 crystals that are bonded in three dimensions, it lay typically 13% above single crystals' measured values and 50% above polycrystals', and one in ten was off by a factor of 2."}, "notes": ["The crystal is taken as perfectly ordered, and any mixing of its elements on one kind of site, as in a solid solution, would usually lower the conductivity, and greatly if their masses differ widely.", "The conductivity is a mean over directions, for the perfect lattice as it is at 0 K, whether or not that survives to this temperature.", "The force constants were fitted to the forces in 142 randomly displaced supercells, with Born charges found by perturbation theory with r²SCAN.", "The strongest bonds set the cubic forces' share, which says little of a loosely held atom.", "The carriers' medians are weighted by the heat that each mode carries, and that of the free path needn't be the product of the other two. These medians follow whichever modes still carry the heat, so more scattering can raise them.", "Branches are counted from the lowest at each wavevector.", "The phonons' mesh has 1,089 wavevectors, and a listed mode's share of the heat is that of all its equivalent wavevectors together. The modes nearest Γ also stand for the longer waves that the mesh misses, so their shares, and those of the lowest frequencies, depend on the mesh.", "Tunnelling between branches is in the conductivity, and is left out of the shares of the heat and of the medians. Tunnelling isn't calculated again for any figure in grains, with one isotope or without four-phonon scattering.", "The grains' walls are taken to scatter every phonon.", "Wavevectors q are in the reciprocal axes of the conventional cell.", "The remaining notes are on the crystal's structure and ground state.", "In a wide-gap oxide of Ti, V, Nb, Ta, Mo or W, the gap in r²SCAN is typically 0 to 15% below the measured edge of absorption, by our tests."], "caution": "The crystal's structure or ground state is in some doubt; see the notes after the results.", "structure": {"cell": {"a": 5.071, "c": 13.872}, "sites": [["Zn", "6c", 0, 0, 0.1393], ["Ti", "6c", 0, 0, 0.3541], ["O", "18f", 0.0164, 0.3702, 0.9209]], "relaxed_in": "r²SCAN", "starting_structure": "a calculated one from the Materials Project"}, "values": {"conductivity_W_per_m_K": 6.1, "conductivity_by_axis_W_per_m_K": {"a": 6.5, "b": 6.5, "c": 5.3}, "isotopically_pure_conductivity_W_per_m_K": 6.2, "conductivity_in_100_nm_grains_W_per_m_K": 4.2, "lattice_thermal_diffusivity_mm2_per_s": 2.0, "isochoric_heat_capacity_MJ_per_m3_K": 3.08, "heat_carriers": {"median_free_path_nm": 34, "median_speed_km_per_s": 3.9, "median_lifetime_ps": 7.2, "percent_of_heat_capacity_that_carries_half_the_heat": 0.51}, "frequency_below_which_heat_is_carried_cm-1": {"50%": 72, "90%": 242}, "percent_of_heat_by_frequency_cm-1": {"0 to 50": 21, "50 to 100": 48, "100 to 150": 14, "150 to 200": 4, "200 to 250": 4, "250 to 300": 2, "300 to 350": 2, "350 to 400": 2, "over 400": 4}, "percent_of_heat_by_branch": {"1": 15, "2": 36, "3": 28, "4": 2, "5": 2, "6": 2, "7 to 30": 14}, "modes_that_carry_the_most_heat": [{"branch": 3, "at": "q = (1/11, 0, 0)", "equivalent_wavevectors": 6, "frequency_cm-1": 56, "speed_km_per_s": 8.0, "lifetime_ps": 27, "percent_of_heat": 11.0}, {"branch": 2, "at": "q = (1/11, 0, 0)", "equivalent_wavevectors": 6, "frequency_cm-1": 28, "speed_km_per_s": 4.1, "lifetime_ps": 53, "percent_of_heat": 5.8}, {"branch": 2, "at": "q = (0, 1/11, 1/3)", "equivalent_wavevectors": 6, "frequency_cm-1": 43, "speed_km_per_s": 4.1, "lifetime_ps": 39, "percent_of_heat": 4.4}, {"branch": 3, "at": "q = (0, 0, 1/3)", "equivalent_wavevectors": 2, "frequency_cm-1": 57, "speed_km_per_s": 6.9, "lifetime_ps": 30, "percent_of_heat": 4.2}, {"branch": 2, "at": "q = (1/11, 0, 1/3)", "equivalent_wavevectors": 6, "frequency_cm-1": 44, "speed_km_per_s": 4.1, "lifetime_ps": 38, "percent_of_heat": 4.1}, {"branch": 3, "at": "q = (1/11, 0, 1/3)", "equivalent_wavevectors": 6, "frequency_cm-1": 75, "speed_km_per_s": 7.0, "lifetime_ps": 8.0, "percent_of_heat": 2.5}, {"branch": 3, "at": "q = (0, 1/11, 1/3)", "equivalent_wavevectors": 6, "frequency_cm-1": 69, "speed_km_per_s": 6.3, "lifetime_ps": 7.3, "percent_of_heat": 1.9}, {"branch": 2, "at": "q = (1/11, 1/11, 0)", "equivalent_wavevectors": 6, "frequency_cm-1": 50, "speed_km_per_s": 4.0, "lifetime_ps": 22, "percent_of_heat": 1.8}], "heat_capacity_weighted_anharmonic_linewidth_percent_of_frequency": 3.2, "cubic_forces_at_classical_thermal_displacements_percent_of_harmonic": 15, "four_phonon_percent_of_heat_carrying_phonons_scattering": 13, "tunnelling_percent_of_conductivity": 9}, "ground_state": {"method": "r²SCAN", "program": "dft", "energy_above_hull_meV_per_atom": 9, "magnetic_order": "none"}, "notes_on_the_results": {"notes": ["The conductivity would be 14% higher without four-phonon scattering, and unchanged in the relaxation-time approximation.", "Our own correction for the longest sound waves, which phono3py's mesh samples poorly, gives 14% of the conductivity.", "A separate calculation of its harmonic spectrum, by frozen waves, found no imaginary mode at its own wavevectors.", "The remaining notes are on the crystal's structure and ground state.", "Only estimates put some other structures of this formula higher, so one may still be lower. They rest partly on a stored DFT result in the DFT code's r²SCAN, and partly on structures that a learned potential relaxed, and DFT didn't."]}, "run_times": {"this_property": ["Drawing of randomly displaced supercells: 2 s on 4 vCPUs (AMD EPYC).", "r²SCAN single point, 124 runs: from 7 s (30 atoms, 9 k-points) to 73 s (50 atoms, 9 k-points) on 4 vCPUs, summing to 54 min.", "r²SCAN single point, 22 runs (50 atoms, 12 k-points): 8 to 26 s each on 16 vCPUs, summing to 4.6 min.", "r²SCAN DFPT permittivity and Born charges with their ground state (10 atoms, 98 k-points, 128-point k-mesh for the field's response in a reduced basis): 45 s on 16 vCPUs (AMD EPYC).", "phono3py and FourPhonon, phonon Boltzmann transport with three-phonon scattering and randomly sampled four-phonon processes, after a fit of force constants to given forces (10 atoms, 1,089 three-phonon q-points): 3.8 min on 16 vCPUs (Intel Xeon).", "Together these used 6.0 vCPU-hours."]}}